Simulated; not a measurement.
{"material": "ZrO2 with Ge on 6.25% of the cation sites, as a (001) film at -1% biaxial strain", "series": ["Fluorite oxides with 2 Ge on cation sites, in a cell of 32 formula units, as a (001) film at -1% strain: the host changes", "ZrO2 with 2 X on cation sites, in a cell of 32 formula units, as a (001) film at -1% strain: the element X changes", "ZrO2 with 2 Ge on cation sites, in a cell of 32 formula units, as a (001) film: the strain changes"], "method": "Plane-wave PAW DFT in our DFT code, with static nuclei, in a neutral periodic cell of 32 formula units, Zr30Ge2O64. Structures were searched with the learned potential PET-MAD, which also proposed the steps, and relaxed on r²SCAN+rVV10's forces at the k-point (¼, ¼, ¼). Values in r²SCAN, PBEsol and LDA are each relaxed again in that functional, on its own lattice, and HSE06's are single points on the r²SCAN+rVV10 structures. Energies, gaps and charges are taken on four k-points that include Γ, after a search for lower electronic states, which also tries spin in the main method, and in the others if the gap is narrow. A gap is between the last filled and the first empty level there, a defect's included. The smooth cutoff is centred at 570 eV, or 510 eV in HSE06. The film is a bulk cell with no surfaces, whose plane is held at this strain from the same composition's stress-free polar phase (positive is tensile). It can stretch and shear out of that plane. The polar phase's long axis is a, its polar and spacer layers alternate along b, and its polar axis is c. Space groups are those of the pure oxides. The starting state was tested for a plateau by relaxing its atoms further, towards 0.001 eV/Å, and then its cell if they moved, and any fall of over 0.5 meV per formula unit was kept. The reversed states and any minimum on a route weren't tested so. The cations are in one fixed quasi-random arrangement. Coordinations are Hoppe's effective ones, with their weighted bond lengths. The dopants' and vacancies' sites aren't searched again in the reversed state, so it can differ in energy. Uniform reversal is a climbing elastic band on which the rows of anions along c are held in step, as is the ions' net shift along a and b. The atoms are otherwise free. A barrier is its top over the starting state. That top wasn't tested for a second unstable direction, so a lower way may lie beside it. The polarisation is half the charge that a reversal moves along c, by Berry phases. Those phases, and the images' and the reversed state's energies, are at (¼, ¼, ¼). The steepest slope is the field along c at which the band's own path would run downhill throughout. Nothing is relaxed in a field, so it only estimates the intrinsic coercive field. Real films switch by nuclei and moving walls, at lower fields. The free path holds no atoms, and its barrier depends on the cell's size. It was searched with PET-MAD, on which its way between the saddles rests. The other methods have only the saddle that is highest in the main one.", "known_errors": ["The checks against measurements give mean differences, for r²SCAN+rVV10 unless another method is named. Our marks were set beforehand. A value's is in brackets, and changes between compositions or stresses have to be within 50% of their size, with 80% going the right way.", "The polarisation by the tetragonal route, against spontaneous ones inferred from Y-doped HfO2 films: 12% off on 3 values (mark 20%). This met our marks.", "That polarisation, against √3 times the remanent one of (111) HfO2 films with Ce, Y or Zr: 2.1 times as large on 5 values (mark 20%); the changes are 46% off; 2 of 2 go the right way. This missed our marks. A remanent value counts only the part of a film that is polar and switches.", "The steepest slope of a uniform reversal's energy against its polarisation, on the route where it's least, against the coercive fields along c of (111) HfO2 films with Ce, Y or Zr: 7.7 times as large on 5 values (mark 50%). This missed our marks. Films switch by nuclei and moving walls.", "Barriers have no measured values. Other dopants weren't checked, nor the effects of vacancies or strain.", "VASP's r²SCAN+rVV10 differs by 4% on 22 barriers (of 74 meV per formula unit on average).", "In undoped crystals, on 24 barriers (of 106 meV per formula unit on average), the differences from the RPA are 5% for r²SCAN+rVV10, 7% for r²SCAN, 5% for PBEsol, 9% for LDA and 12% for HSE06.", "The free path is searched twice, the second time harder, and the lower sound one is kept. ", "Our DFT code warns that the Berry phases' mesh is coarse, but 2×2×4 k-points changed 15 polarisations by 0.3% at most.", "Another quasi-random arrangement of the dopants changed 48 uniform barriers by 11% on average, and 37 meV per formula unit at most."], "doubts": ["Some of these results are doubtful; see the notes after them."], "starting_state": {"r²SCAN+rVV10": {"a_b_c_A": [5.243, 4.992, 5.1], "angles_deg": [90.8, 90.0, 90.0], "volume_per_cation_site_A3": 33.37, "by_element": {"Ge": {"coordination": 5.7, "bond_A": 1.92, "bader_charge_e": 2.52}, "Zr": {"coordination": 6.6, "bond_A": 2.131, "bader_charge_e": 2.69}, "O": {"coordination": 3.2, "bond_A": 2.112, "bader_charge_e": -1.34}}, "mean_anion_shifts_from_fluorite_A": {"tetragonal_along_a": 0.374, "polar_along_c": 0.247, "antipolar_along_c": 0.269}, "mean_stress_in_the_plane_GPa": -4.1}, "gap_eV": {"r²SCAN+rVV10": 4.27, "HSE06": 5.41}}, "uniform_reversal": {"by the tetragonal structure": {"motion": "The threefold oxygens go back through their fluorite sites, and the same layers end polar.", "barrier_meV_per_formula_unit": {"r²SCAN+rVV10": 24.6, "r²SCAN": 23.2, "PBEsol": 24.8, "LDA": 23.3, "HSE06": 21.4}, "polarisation_uC_per_cm2": {"r²SCAN+rVV10": 47.6, "r²SCAN": 45.0, "PBEsol": 48.9, "LDA": 51.0}, "steepest_slope_as_a_field_there_and_back_MV_per_cm": {"r²SCAN+rVV10": [10.2, 7.8], "r²SCAN": [9.2, 7.0], "PBEsol": [9.4, 7.2], "LDA": [11.7, 9.5]}, "reversed_state's_energy_meV_per_formula_unit": {"r²SCAN+rVV10": 10.5, "r²SCAN": 10.7, "PBEsol": 9.5, "LDA": 9.7}, "r²SCAN+rVV10": {"tetragonal_minimum": "yes", "note": "A structure on the way lies below both polar states, so they're only metastable against it.", "anions'_mean_travel_against_the_cations_A": 0.501, "effective_charge_of_an_anion_over_that_travel_e": -1.98, "images": {"charge_switched_uC_per_cm2": [0.0, 6.2, 12.4, 18.1, 27.8, 36.9, 47.2, 57.8, 67.5, 78.0, 83.4, 89.3, 95.2], "energy_meV_per_formula_unit": [0.0, 4.0, 10.5, 12.9, 5.4, -8.9, -6.1, 13.9, 25.0, 22.4, 15.1, 10.5], "largest_force_left_eV_per_A": 0.04}}, "top": {"r²SCAN+rVV10": {"a_b_c_A": [5.243, 4.992, 5.11], "angles_deg": [89.4, 89.6, 90.0], "volume_per_cation_site_A3": 33.43, "by_element": {"Ge": {"coordination": 4.4, "bond_A": 1.85, "bader_charge_e": 2.5}, "Zr": {"coordination": 6.3, "bond_A": 2.122, "bader_charge_e": 2.69}, "O": {"coordination": 3.0, "bond_A": 2.096, "bader_charge_e": -1.34}}, "mean_anion_shifts_from_fluorite_A": {"tetragonal_along_a": 0.342, "polar_along_c": -0.157, "antipolar_along_c": -0.145}, "mean_stress_in_the_plane_GPa": -4.9}, "gap_eV": {"r²SCAN+rVV10": 4.47, "HSE06": 5.61}}}, "with the layers changing roles": {"motion": "The spacer layers turn polar as the polar ones turn into spacers. Halfway is the Pbcn structure, or the tetragonal one where the antipolar shift vanishes.", "barrier_meV_per_formula_unit": {"r²SCAN+rVV10": 18.5, "r²SCAN": 17.6, "PBEsol": 19.7, "HSE06": 17.8}, "polarisation_uC_per_cm2": {"r²SCAN+rVV10": 47.0, "r²SCAN": 44.4, "PBEsol": 48.4, "LDA": 50.4}, "steepest_slope_as_a_field_there_and_back_MV_per_cm": {"r²SCAN+rVV10": [6.1, 6.1], "r²SCAN": [6.0, 5.5], "PBEsol": [6.0, 6.5], "LDA": [6.5, 6.6]}, "reversed_state's_energy_meV_per_formula_unit": {"r²SCAN+rVV10": 0.0, "r²SCAN": 0.0, "PBEsol": 0.0, "LDA": 0.0}, "antipolar_shift_near_halfway_A": {"r²SCAN+rVV10": 0.01, "r²SCAN": 0.01, "PBEsol": 0.01, "LDA": 0.01}, "r²SCAN+rVV10": {"anions'_mean_travel_against_the_cations_A": 0.495, "effective_charge_of_an_anion_over_that_travel_e": -1.98, "images": {"charge_switched_uC_per_cm2": [0.0, 2.7, 5.4, 8.1, 10.9, 13.7, 16.6, 19.7, 22.8, 26.1, 29.5, 32.8, 36.9, 41.0, 46.4, 53.2, 57.1, 60.7, 64.3, 67.7, 71.0, 74.1, 77.1, 80.1, 83.0, 85.9, 88.6, 91.3, 94.0], "energy_meV_per_formula_unit": [0.0, 0.9, 3.3, 6.5, 10.1, 13.4, 16.2, 18.0, 18.6, 17.8, 15.7, 12.4, 8.7, 4.8, 2.5, 4.8, 8.2, 12.0, 15.3, 17.6, 18.6, 18.2, 16.5, 13.7, 10.2, 6.5, 3.3, 0.9, 0.0], "largest_force_left_eV_per_A": 0.08}}, "top": {"r²SCAN+rVV10": {"a_b_c_A": [5.243, 4.992, 5.101], "angles_deg": [90.7, 89.4, 90.0], "volume_per_cation_site_A3": 33.37, "by_element": {"Ge": {"coordination": 4.9, "bond_A": 1.88, "bader_charge_e": 2.52}, "Zr": {"coordination": 6.3, "bond_A": 2.122, "bader_charge_e": 2.69}, "O": {"coordination": 3.0, "bond_A": 2.099, "bader_charge_e": -1.34}}, "mean_anion_shifts_from_fluorite_A": {"tetragonal_along_a": 0.333, "polar_along_c": 0.121, "antipolar_along_c": 0.124}, "mean_stress_in_the_plane_GPa": -4.6}, "gap_eV": {"r²SCAN+rVV10": 4.5, "HSE06": 5.63}}}, "across the cation planes": {"motion": "The threefold oxygens go on through a plane of cations, by the Pbcm structure. That moves charge the opposite way to the other two routes.", "barrier_meV_per_formula_unit": {"r²SCAN+rVV10": 135.9, "r²SCAN": 153.5, "PBEsol": 136.7, "LDA": 129.5, "HSE06": 175.3}, "polarisation_uC_per_cm2": {"r²SCAN+rVV10": 75.4, "r²SCAN": 77.3, "PBEsol": 74.7, "LDA": 74.7}, "steepest_slope_as_a_field_there_and_back_MV_per_cm": {"r²SCAN+rVV10": [16.1, 16.2], "r²SCAN": [17.3, 17.5], "PBEsol": [15.6, 15.7], "LDA": [15.4, 15.6]}, "reversed_state's_energy_meV_per_formula_unit": {"r²SCAN+rVV10": 0.3, "r²SCAN": 0.3, "PBEsol": 0.4, "LDA": 0.5}, "r²SCAN+rVV10": {"anions'_mean_travel_against_the_cations_A": 0.78, "effective_charge_of_an_anion_over_that_travel_e": -2.01, "images": {"charge_switched_uC_per_cm2": [0.0, 8.6, 20.6, 36.0, 54.7, 75.3, 96.3, 115.0, 130.7, 142.6, 150.8], "energy_meV_per_formula_unit": [0.0, 8.6, 43.7, 83.4, 117.8, 136.0, 117.6, 83.4, 42.6, 8.4, 0.3], "largest_force_left_eV_per_A": 0.03}}, "top": {"r²SCAN+rVV10": {"a_b_c_A": [5.243, 4.992, 4.989], "volume_per_cation_site_A3": 32.64, "by_element": {"Ge": {"coordination": 5.7, "bond_A": 1.943, "bader_charge_e": 2.48}, "Zr": {"coordination": 6.2, "bond_A": 2.128, "bader_charge_e": 2.67}, "O": {"coordination": 3.0, "bond_A": 2.099, "bader_charge_e": -1.33}}, "mean_anion_shifts_from_fluorite_A": {"tetragonal_along_a": 0.367, "polar_along_c": 0.623, "antipolar_along_c": 0.623}, "mean_stress_in_the_plane_GPa": -0.6}, "gap_eV": {"r²SCAN+rVV10": 4.08, "HSE06": 5.2}}}}, "easiest_uniform_route": {"r²SCAN+rVV10": "with the layers changing roles", "r²SCAN": "with the layers changing roles", "PBEsol": "with the layers changing roles", "HSE06": "with the layers changing roles"}, "lowest_free_path_found": {"search": "PET-MAD relaxed 14 paths, towards 3 reversed states. The one that was kept, by its r²SCAN+rVV10 top, began as the route with the layers changing roles, taken as a moving front. It has 3 high summits in PET-MAD, of which r²SCAN+rVV10 refined 1.", "barrier_meV_per_formula_unit": {"r²SCAN+rVV10": 6.9, "r²SCAN": 6.4, "PBEsol": 9.1, "LDA": 6.3, "HSE06": 5.2}, "PET-MAD": {"deepest_well_on_the_way_under_both_polar_states_meV_per_formula_unit": 14}, "r²SCAN+rVV10": {"barrier_eV_per_cell": 0.22, "barrier_over_the_lowest_uniform_one": 0.37, "rows_of_oxygen_at_the_top": {"under a fifth of the way": 1, "on their way": 7, "over four fifths of the way": 8}}, "top": {"r²SCAN+rVV10": {"a_b_c_A": [5.243, 4.992, 5.112], "angles_deg": [90.6, 89.5, 90.0], "volume_per_cation_site_A3": 33.44, "by_element": {"Ge": {"coordination": 4.9, "bond_A": 1.851, "bader_charge_e": 2.52}, "Zr": {"coordination": 6.4, "bond_A": 2.126, "bader_charge_e": 2.69}, "O": {"coordination": 3.1, "bond_A": 2.097, "bader_charge_e": -1.34}}, "mean_anion_shifts_from_fluorite_A": {"tetragonal_along_a": 0.339, "polar_along_c": -0.146, "antipolar_along_c": 0.143}, "mean_stress_in_the_plane_GPa": -4.2}, "gap_eV": {"r²SCAN+rVV10": 4.43, "HSE06": 5.58}}}, "changes": {"from": "ZrO2 with Ge on 6.25% of the cation sites, as a (001) film at 0% biaxial strain", "the barrier to uniform reversal by the tetragonal structure, in meV per formula unit": {"r²SCAN+rVV10": 2.9, "r²SCAN": 3.2, "PBEsol": 1.5, "LDA": 0.6, "HSE06": 2.8, "methods_agree_on_the_sign": "too close to tell"}, "the barrier to uniform reversal with the layers changing roles, in meV per formula unit": {"r²SCAN+rVV10": 2.7, "r²SCAN": 3.1, "PBEsol": 2.1, "LDA": 0.3, "HSE06": 2.9, "methods_agree_on_the_sign": "too close to tell"}, "the barrier to uniform reversal across the cation planes, in meV per formula unit": {"r²SCAN+rVV10": -14.8, "r²SCAN": -18.0, "PBEsol": -12.7, "LDA": -8.9, "HSE06": -19.1, "methods_agree_on_the_sign": "yes"}, "the barrier on the lowest free path found, in meV per formula unit": {"r²SCAN+rVV10": 0.4, "r²SCAN": 0.4, "PBEsol": -0.3, "LDA": -1.1, "HSE06": -0.5, "methods_agree_on_the_sign": "too close to tell"}, "the polarisation that reverses by the tetragonal structure, in μC/cm²": {"r²SCAN+rVV10": 4.2, "r²SCAN": 4.4, "PBEsol": 3.9, "LDA": 3.2, "methods_agree_on_the_sign": "yes"}, "the polarisation that reverses across the cation planes, in μC/cm²": {"r²SCAN+rVV10": -1.8, "r²SCAN": -2.0, "PBEsol": -1.4, "LDA": -0.7, "methods_agree_on_the_sign": "yes"}}, "r²SCAN+rVV10_structure_at_the_top_with_the_layers_changing_roles": {"cell_A": [[10.486, 0.0, 0.0], [0.0, 9.983, 0.0], [0.104, -0.125, 10.2]], "fractional_positions": {"Ge": "0.0233 0.9897 0.0077; 0.2315 0.5004 0.2660", "Zr": "0.0100 0.0051 0.5079; 0.9937 0.2334 0.2464; 0.9867 0.2430 0.7622; 0.0142 0.5002 0.0089; 0.0038 0.5006 0.5102; 0.9947 0.7454 0.2610; 0.9904 0.7516 0.7626; 0.2434 0.0074 0.2588; 0.2385 0.0038 0.7613; 0.2594 0.2629 0.0234; 0.2585 0.2455 0.5085; 0.2356 0.5061 0.7547; 0.2630 0.7471 0.0119; 0.2556 0.7385 0.4995; 0.5000 0.0050 0.0117; 0.5068 0.0038 0.5064; 0.5038 0.2524 0.2631; 0.4848 0.2482 0.7588; 0.5103 0.5099 0.0077; 0.5104 0.4993 0.5083; 0.5007 0.7464 0.2591; 0.4845 0.7448 0.7521; 0.7448 0.9987 0.2531; 0.7345 0.0094 0.7562; 0.7499 0.2511 0.0042; 0.7627 0.2431 0.5038; 0.7498 0.5011 0.2549; 0.7426 0.5096 0.7575; 0.7538 0.7567 0.0072; 0.7575 0.7470 0.5090", "O": "0.1508 0.1320 0.1359; 0.1088 0.1367 0.3861; 0.1430 0.1376 0.6396; 0.0800 0.1173 0.8923; 0.0963 0.3830 0.1566; 0.1767 0.3982 0.4036; 0.0836 0.3909 0.6574; 0.1606 0.3833 0.9029; 0.1660 0.6217 0.1461; 0.1020 0.6298 0.3857; 0.1399 0.6379 0.6348; 0.1046 0.6353 0.8889; 0.0852 0.8859 0.1440; 0.1606 0.8848 0.3986; 0.0801 0.8961 0.6602; 0.1614 0.8893 0.9113; 0.3994 0.1385 0.1364; 0.3580 0.1078 0.3878; 0.3908 0.1130 0.6371; 0.3395 0.1234 0.8904; 0.3391 0.3931 0.1684; 0.4225 0.3454 0.4198; 0.3329 0.3591 0.6595; 0.4127 0.3627 0.9133; 0.4134 0.6455 0.1175; 0.3466 0.6021 0.3648; 0.3887 0.6136 0.6257; 0.3526 0.6162 0.8802; 0.3447 0.8804 0.1481; 0.4128 0.8488 0.4111; 0.3265 0.8546 0.6559; 0.4096 0.8653 0.9000; 0.6509 0.1308 0.1343; 0.6097 0.1290 0.3825; 0.6400 0.1382 0.6313; 0.5905 0.1381 0.8871; 0.5943 0.3879 0.1513; 0.6663 0.3843 0.4020; 0.5831 0.3954 0.6624; 0.6635 0.3981 0.9061; 0.6564 0.6297 0.1334; 0.6053 0.6277 0.3827; 0.6416 0.6356 0.6330; 0.6028 0.6426 0.8828; 0.5909 0.8883 0.1525; 0.6611 0.8857 0.4039; 0.5801 0.8925 0.6575; 0.6623 0.9007 0.9106; 0.9097 0.0909 0.1159; 0.8601 0.1124 0.3762; 0.8920 0.1165 0.6288; 0.8345 0.1399 0.8664; 0.8421 0.3445 0.1590; 0.9214 0.3539 0.4029; 0.8355 0.3639 0.6510; 0.9095 0.3723 0.9042; 0.9071 0.6038 0.1417; 0.8544 0.6133 0.3880; 0.8935 0.6191 0.6369; 0.8538 0.6306 0.8844; 0.8337 0.8413 0.1693; 0.9140 0.8585 0.4103; 0.8314 0.8593 0.6621; 0.9166 0.8805 0.9166"}}, "notes_on_the_results": {"doubts": ["In PET-MAD the free path passes through a structure 14 meV per formula unit below both polar states. The barrier that is given counts from the start, and the climb out of that structure is larger."]}, "run_times": ["tighter r²SCAN+rVV10 relaxations of the phases in our DFT code, 6 runs (96 atoms): 45 to 106 s each on 8 vCPUs (AMD EPYC, AMD EPYC 9755, Intel Xeon).", "one route's r²SCAN+rVV10 relaxations and elastic bands in our DFT code, with starts and steps from PET-MAD, 3 runs (96 atoms): 870 to 4,978 s each on 8 vCPUs (Intel Xeon).", "a search for paths with PET-MAD, and its r²SCAN+rVV10 saddles in our DFT code, 2 runs (96 atoms): 880 to 899 s each on 16 vCPUs (AMD EPYC).", "r²SCAN+rVV10 single points in our DFT code, with a search for lower electronic states and Bader charges (96 atoms): 2,576 s on 8 vCPUs (Intel Xeon).", "the phases, bands and saddle relaxed again in r²SCAN, in our DFT code, with steps from PET-MAD (96 atoms): 2,158 s on 8 vCPUs (AMD EPYC).", "tighter r²SCAN relaxations of the phases in our DFT code (96 atoms): 204 s on 8 vCPUs (Intel Xeon).", "r²SCAN single points in our DFT code, with a search for lower electronic states (96 atoms): 646 s on 8 vCPUs (Intel Xeon).", "the phases, bands and saddle relaxed again in PBEsol, in our DFT code, with steps from PET-MAD (96 atoms): 3,078 s on 8 vCPUs (Intel Xeon).", "tighter PBEsol relaxations of the phases in our DFT code (96 atoms): 143 s on 8 vCPUs (Intel Xeon).", "PBEsol single points in our DFT code, with a search for lower electronic states (96 atoms): 182 s on 8 vCPUs (Intel Xeon).", "the phases, bands and saddle relaxed again in LDA, in our DFT code, with steps from PET-MAD (96 atoms): 1,468 s on 8 vCPUs (Intel Xeon).", "tighter LDA relaxations of the phases in our DFT code (96 atoms): 302 s on 8 vCPUs (Intel Xeon).", "LDA single points in our DFT code, with a search for lower electronic states (96 atoms): 377 s on 8 vCPUs (Intel Xeon).", "HSE06 single points in our DFT code, with a search for lower electronic states (96 atoms): 1,556 s on 16 vCPUs (AMD EPYC).", "r²SCAN+rVV10 single points in our DFT code, with a search for lower electronic states and Berry phases (96 atoms): 2,865 s on 8 vCPUs (Intel Xeon).", "r²SCAN single points in our DFT code, with a search for lower electronic states and Berry phases (96 atoms): 2,018 s on 8 vCPUs (Intel Xeon).", "PBEsol single points in our DFT code, with a search for lower electronic states and Berry phases (96 atoms): 495 s on 8 vCPUs (Intel Xeon).", "LDA single points in our DFT code, with a search for lower electronic states and Berry phases (96 atoms): 453 s on 8 vCPUs (Intel Xeon)."]}